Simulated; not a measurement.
{"formula": "PdTe2Se", "space_group": "P-1", "property": "Bader charges", "method": {"name": "r²SCAN+rVV10, with Bader's analysis of the density", "program": "our DFT code", "known_error": "In our tests on over 100 crystals, our DFT code's and VASP's mean charges of an element differed by 0.01 e in the median, and by about 0.3 e at most, in perchlorates, where our DFT code's match a calculation with all the electrons."}, "notes": ["Sites are numbered by element in the order of the structure's list, and are given only where an element's atoms differ by 0.05 e or more.", "A Bader charge is not an oxidation state: in a salt it's usually smaller, and in an alloy it also counts how the atoms share the space.", "Our own script averages the atoms' charges, and gives any maximum of the density on a bond between two like atoms of a non-metal or metalloid to those atoms.", "Electrons between the atoms, as in an electride, count as an atom's unless the density has a maximum there.", "The values leave out spin–orbit coupling."], "values": {"mean_charges_e": {"Pd": -0.18, "Te": 0.19, "Se": -0.2}, "charges_of_unlike_sites_e": {"Pd1": -0.2, "Pd2": -0.15, "Te1": 0.07, "Te2": 0.31}, "mean_basin_volumes_Å3": {"Pd": 18.4, "Te": 30.4, "Se": 30.4}}, "structure": {"cell": {"a": 4.088, "b": 6.932, "c": 7.974, "alpha": 101.88, "beta": 92.6, "gamma": 92.51}, "sites": [["Pd", "1a", 0, 0, 0], ["Pd", "1e", 0.5, 0.5, 0], ["Te", "2i", 0.0037, 0.3711, 0.1722], ["Te", "2i", 0.4587, 0.129, 0.8175], ["Se", "2i", 0.0934, 0.168, 0.5386]], "relaxed_in": "r²SCAN+rVV10", "starting_structure": "a calculated one from the Alexandria database"}, "ground_state": {"method": "r²SCAN+rVV10", "program": "our DFT code", "energy_above_hull_meV_per_atom": 104, "magnetic_order": "none"}, "run_times": {"this_property": ["Our DFT code, r²SCAN+rVV10 single point with Bader charges (8 atoms, 420 k-points): 20 s on 16 vCPUs (AMD EPYC)."]}}